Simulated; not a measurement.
{"formula": "Ti2SbN", "space_group": "P6_3/mmc", "property": "plasma frequency and Fermi velocity", "method": {"name": "r²SCAN", "program": "The DFT code and BoltzTraP2 26.3.1", "known_error": "In our tests on 28 metals, its plasma frequencies missed the measured ones by 13% in the median and were mostly too high, most of all in the magnets Fe and FeSn, at 1.7 and 2.6 times the measured."}, "notes": ["BoltzTraP2 interpolated the bands from 400 irreducible k-points. The sums over the Fermi surface are at 300 K, without spin–orbit coupling. The plasma frequency is Drude's, unscreened. All electrons are taken to have one mean free path λ, which isn't calculated. Correlations that make electrons heavier are left out."], "values": {"plasma_frequency_eV": 4.69, "rms_fermi_velocity_1e5_m_per_s": 5.2, "resistivity_times_mean_free_path_1e-16_ohm_m2": 12.4, "lowest_plasma_frequency_eV": 4.61, "highest_plasma_frequency_eV": 4.73, "resistivity_times_mean_free_path_along_best_axis_1e-16_ohm_m2": 11.9, "resistivity_times_mean_free_path_along_worst_axis_1e-16_ohm_m2": 13.5}, "structure": {"cell": {"a": 3.255, "c": 12.647}, "sites": [["Ti", "4f", "1/3", "2/3", 0.5791], ["Sb", "2c", "1/3", "2/3", 0.25], ["N", "2a", 0, 0, 0]], "relaxed_in": "r²SCAN", "starting_structure": "a calculated one from the Open Quantum Materials Database"}, "ground_state": {"method": "r²SCAN", "program": "dft", "energy_above_hull_meV_per_atom": 103, "magnetic_order": "none"}, "notes_on_the_results": {"notes": ["The plasma frequency is 4.73 eV in the ab plane and 4.61 along c, with a root mean square of 4.69. On their own k-mesh, these sums have 0.45 states per eV and atom at the Fermi level.", "The resistivity times λ is 11.9 × 10⁻¹⁶ Ω m² in the ab plane and 13.5 along c, with a harmonic mean of 12.4."]}, "run_times": {"this_property": ["r²SCAN single point with band energies, 2 runs (8 atoms, 576 k-points): 20 s (bands at 72 k-points) and 23 s (bands at 176 k-points) on 4 vCPUs (Intel Xeon).", "r²SCAN single point with band energies, 3 runs (8 atoms, 576 k-points): from 8 s to 14 s (both of those: bands at 320 k-points) on 16 vCPUs, summing to 34 s.", "BoltzTraP2, band interpolation and Boltzmann transport, 3 runs (8 atoms): from 7 s (8 bands, 72 irreducible k-points) to 10 s (9 bands, 176 irreducible k-points) on 4 vCPUs (AMD EPYC), summing to 25 s.", "Together these used 14 vCPU-minutes."]}}